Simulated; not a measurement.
{"subject": "ZnO with S on 2.78% of the O sites (1.2×10²¹ cm⁻³)", "series": ["Dopants on 2.78% of the O sites of ZnO (1.2×10²¹ cm⁻³)", "S on O in ZnO"], "host": {"name": "ZnO", "space_group": "P6_3mc", "conventional_vectors_ang": {"a": [3.235, 0.0, 0.0], "b": [-1.618, 2.802, 0.0], "c": [0.0, 0.0, 5.212]}, "about": "Its lattice was relaxed beforehand in our DFT code, with r²SCAN.", "conduction_edge_at": "Γ", "valence_edge_at": "Γ"}, "cell": {"about": "One neutral dopant in a periodic cell with the undoped lattice, so the dopants form an ordered array, all of them substitutional, with no pairs, clusters or compensating defects. It doesn't show whether so much can be dissolved, or how much of it would be active in a real sample. In particular, one neutral dopant can't form a negative DX centre by taking another's electron.", "formula": "Zn36O35S", "nearest_dopants_apart_ang": 9.7, "vectors_ang": [[9.706, 0.0, 0.0], [4.853, 8.406, 0.0], [0.0, 0.0, 10.423]]}, "structure": {"method": "r²SCAN in VASP 6.6.1 (our patched build), on a k-mesh of 3×3×3, through Γ, with our own optimiser. PBEsol first relaxed 6 starts with no symmetry in a cell of 72 atoms: the dopant on its site, with its neighbours moved out or in, with a bond broken in either of two ways, and shaken. r²SCAN then relaxed the lowest few there, each with the symmetry that it nearly had, and the best once more with no symmetry and a bond stretched. A form with less symmetry is taken only if it's lower by about 0.03 eV. In r²SCAN, a dopant whose valence differs from the replaced atom's began with a moment, and unless one is given lost it, or was lower without it. A hybrid's own relaxation, which wasn't run, might trap a carrier that this leaves free.", "site": "O site, beside 4 Zn", "point_group": "3m", "keeps_the_site's_symmetry": true, "dopant's_move_ang": 0.03, "bonds_ang": ["Zn 2.226", "Zn 2.226", "Zn 2.226", "Zn 2.250"], "the_replaced_atom's_bonds_ang": ["Zn 1.971", "Zn 1.971", "Zn 1.971", "Zn 1.978"], "atoms_near_the_dopant_ang": ["S 0.000 0.000 0.000", "Zn -1.811 -1.045 0.763", "Zn 0.000 2.091 0.763", "Zn 1.811 -1.045 0.763", "Zn 0.000 0.000 -2.250", "Zn 0.000 0.000 3.207", "O 1.642 2.844 0.027", "O -1.642 -2.845 0.027", "O 3.284 0.000 0.027", "O 1.642 -2.845 0.027", "O -3.285 0.000 0.027", "O -1.642 2.844 0.027", "O -1.656 -0.956 -2.675", "O 0.000 1.913 -2.675", "O 1.656 -0.956 -2.675", "O -1.659 -0.958 2.719", "O 0.000 1.916 2.719", "O 1.659 -0.958 2.719", "Zn 1.601 2.795 -1.950", "Zn -1.620 -2.784 -1.950", "Zn 3.221 -0.011 -1.950", "Zn 1.620 -2.784 -1.950", "Zn -3.221 -0.011 -1.950", "Zn -1.601 2.795 -1.950", "Zn 3.231 1.866 0.645", "Zn 0.000 -3.731 0.645", "Zn -3.231 1.866 0.645"]}, "lattice_strain": {"method": "r²SCAN in VASP 6.6.1 (our patched build): the doped cell's stress, less the undoped cell's and corrected for the plane waves' cutoff and the forces left on its atoms, over the host's stiffness. This is the strain that would free the cell, to first order, averaged over the dopant's orientations. It includes the free carriers' own effect. The bands below are at the undoped lattice, and the gap's further change is the undoped host's under this strain, in r²SCAN.", "known_error": "Against measured lattices, for 17 dopants in Si, Ge, diamond, GaAs, GaSb and two oxides, the median error in the strain over the dopants' density was 0.25 Å³, or 9%, with every sign right, which passed our check. In those oxides, Nb's in SrTiO₃ was 1% too large, and Sn's in In₂O₃ 37% too small. It has no layered host.", "mean_linear_strain_percent": 0.467, "by_axis_percent": {"across c": 0.447, "along c": 0.505}, "linear_strain_over_the_dopants'_density_ang3": 3.97, "gap's_further_change_eV": -0.022}, "bands": {"method": "Each method is a self-consistent run in VASP 6.6.1 (our patched build) on the structure above, with a Gaussian smearing of 0.08 eV and no spin–orbit coupling. Our own script unfolds its orbitals by projecting them on the host's Bloch states. A doped cell's band edge is where most of the weight of the host's edge state has gone, so the dopant's own states may lie in the gap beyond it. Where the dopant splits degenerate states, an edge or valley is the mean of those that fold onto one k-point of the cell. Changes are from the same cell with no dopant, and an edge's own shift is against the mean potential at the cores of the host's atoms beyond the dopant's neighbours. A share on an atom is that of the weight within all the atoms' spheres. Carriers count as free where over half of their orbital (or 35%, if that gives a whole number of them) lies on the host's few states nearest the edge, or nearly all on its nearest dozen, and the edge itself holds some. Two filled orbitals that share one such state evenly count as one. The plane waves reach 430 eV, with the PAW files O_GW, S_GW and Zn_GW. The array folds host states near the conduction edge onto each other, and the dopant's self-consistent potential mixes them. The scattering potential is the root-mean-square matrix element between those that first become nearly level, about 1.05 eV from the edge and 0.60 Å⁻¹ apart, times the cell's volume. Where a second band is nearly level at the same wavevector, the mean includes the element with it too, which may be zero by symmetry. In the Born approximation the rate of scattering between them goes as its square. It isn't a mobility, and says nothing of scattering between other states. It's left out where the dopant mixes them strongly with further levels.", "known_error": "For 11 isovalent dopants in tetrahedral hosts and In₂O₃, HSE06's change of gap, with the lattice free, always had the measured sign, and a median error of 0.02 eV, or 18% (15 to 34% in the meta-GGAs). It missed our check on the differences between one host's dopants. In our tests on F in ZnO and Al in Si, a cutoff of 620 eV with finer grids moved the meta-GGAs' change of gap, Fermi level and mass by at most 1%. For Al in 54 atoms of Si, a finer k-mesh moved HSE06's by 3%, 1% and under 1%. The array's shape matters. For 147 dopants in two shapes of cell, scaled to one concentration, r²SCAN's change of gap differed by a median of 0.012 eV (28% of it), and for one in ten by over 0.04 eV, or more than its own size.", "HSE06, a screened hybrid": {"k_mesh": "2×2×2, shifted off Γ", "spin": "It was run without spin.", "outcome": "It gives no free carriers.", "undoped_gap_eV": 2.514, "gap_change_eV": -0.1, "conduction_edge": {"shift_eV": 0.09, "weight_kept_percent": 97, "on_the_dopant_percent": 1.4}, "valence_edge": {"shift_eV": 0.19, "weight_kept_percent": 60, "on_the_dopant_percent": 16.0, "split_between": [{"shift_eV": -0.173, "weight_percent": 34}, {"shift_eV": 0.19, "weight_percent": 60}]}, "gap_between_the_cell's_filled_and_empty_bands_at_the_k_points_run_eV": 2.414, "conduction_band_at_the_level_that_one_electron_for_each_dopant_would_reach": {"slope_over_the_undoped_band's": 1.0, "with_only_the_seven_nearest_put_down_to_the_array": 1.0, "with_the_array's_own_slowing": 0.99, "weight_kept_percent": 97, "on_the_dopant_percent": 1.6, "mostly_in_its_shell": "p", "on_the_replaced_atom_when_undoped_percent": 1.5}, "scattering_potential_for_electrons_eV_ang3": 41.0}, "r²SCAN, a meta-GGA": {"k_mesh": "4×4×4, shifted off Γ", "spin": "It was run without spin.", "outcome": "It gives no free carriers.", "undoped_gap_eV": 1.232, "gap_change_eV": -0.004, "conduction_edge": {"shift_eV": 0.096, "weight_kept_percent": 97, "on_the_dopant_percent": 1.4}, "valence_edge": {"shift_eV": 0.1, "weight_kept_percent": 80, "on_the_dopant_percent": 8.2, "split_between": [{"shift_eV": -0.225, "weight_percent": 14}, {"shift_eV": 0.1, "weight_percent": 80}]}, "gap_between_the_cell's_filled_and_empty_bands_at_the_k_points_run_eV": 1.229, "conduction_band_at_the_level_that_one_electron_for_each_dopant_would_reach": {"slope_over_the_undoped_band's": 1.0, "with_only_the_seven_nearest_put_down_to_the_array": 1.0, "with_the_array's_own_slowing": 0.99, "weight_kept_percent": 97, "on_the_dopant_percent": 1.7, "mostly_in_its_shell": "p", "on_the_replaced_atom_when_undoped_percent": 1.6}, "scattering_potential_for_electrons_eV_ang3": 36.0}, "TASK, a meta-GGA made for band gaps": {"k_mesh": "4×4×4, shifted off Γ", "spin": "It was run without spin.", "outcome": "It gives no free carriers.", "undoped_gap_eV": 2.069, "gap_change_eV": 0.002, "conduction_edge": {"shift_eV": 0.095, "weight_kept_percent": 97, "on_the_dopant_percent": 1.3}, "valence_edge": {"shift_eV": 0.093, "weight_kept_percent": 84, "on_the_dopant_percent": 6.9, "split_between": [{"shift_eV": -0.246, "weight_percent": 11}, {"shift_eV": 0.093, "weight_percent": 83}]}, "gap_between_the_cell's_filled_and_empty_bands_at_the_k_points_run_eV": 2.07, "conduction_band_at_the_level_that_one_electron_for_each_dopant_would_reach": {"slope_over_the_undoped_band's": 1.0, "with_only_the_seven_nearest_put_down_to_the_array": 1.0, "with_the_array's_own_slowing": 0.99, "weight_kept_percent": 97, "on_the_dopant_percent": 1.5, "mostly_in_its_shell": "p", "on_the_replaced_atom_when_undoped_percent": 1.5}, "scattering_potential_for_electrons_eV_ang3": 45.0}, "LAK, a meta-GGA made for gaps and bonding": {"k_mesh": "4×4×4, shifted off Γ", "spin": "It was run without spin.", "outcome": "It gives no free carriers.", "undoped_gap_eV": 1.465, "gap_change_eV": 0.017, "conduction_edge": {"shift_eV": 0.103, "weight_kept_percent": 97, "on_the_dopant_percent": 1.3}, "valence_edge": {"shift_eV": 0.087, "weight_kept_percent": 83, "on_the_dopant_percent": 7.1, "split_between": [{"shift_eV": -0.239, "weight_percent": 11}, {"shift_eV": 0.087, "weight_percent": 83}]}, "gap_between_the_cell's_filled_and_empty_bands_at_the_k_points_run_eV": 1.481, "conduction_band_at_the_level_that_one_electron_for_each_dopant_would_reach": {"slope_over_the_undoped_band's": 1.0, "with_only_the_seven_nearest_put_down_to_the_array": 1.0, "with_the_array's_own_slowing": 0.99, "weight_kept_percent": 97, "on_the_dopant_percent": 1.5, "mostly_in_its_shell": "p", "on_the_replaced_atom_when_undoped_percent": 1.5}, "scattering_potential_for_electrons_eV_ang3": 40.0}, "agreement": "The methods agree on the number of free carriers. At the undoped lattice the gap narrows in HSE06, and changes by no more than 0.01 eV in r²SCAN and TASK, and widens in LAK."}, "repeat_in_a_second_code": {"method": "This case was drawn to be run in PBEsol in both VASP and Quantum ESPRESSO 7.5 (PseudoDojo's norm-conserving potentials, at 90 Ry), on the same structure and k-points. That tests the programs and potentials, and not the functional or our unfolding, since both take VASP's weights. Nor are these strains predictions, as the atoms aren't at rest in PBEsol.", "gap_change_eV": {"VASP": -0.01, "Quantum ESPRESSO": -0.015}, "conduction_band's_slope_over_the_undoped_one's": {"VASP": 1.004, "Quantum ESPRESSO": 1.004, "difference_percent": 0}, "scattering_potential_for_electrons_eV_ang3": {"VASP": 28, "Quantum ESPRESSO": 28, "difference_percent": 0}, "linear_strain_over_the_dopants'_density_ang3": {"VASP": 3.69, "Quantum ESPRESSO": 3.66, "difference_percent": -1}}, "run_times": ["PBEsol bands of the doped cell in Quantum ESPRESSO (72 atoms): 1,526 s on 32 vCPUs (AMD EPYC).", "PBEsol bands of the undoped cell in Quantum ESPRESSO (72 atoms): 1,596 s on 32 vCPUs (AMD EPYC)."]}